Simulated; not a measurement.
{"formula": "SrIr2InSn", "space_group": "P4/nmm", "property": "plasma frequency and Fermi velocity", "method": {"name": "r²SCAN", "program": "The DFT code and BoltzTraP2 26.3.1", "known_error": "In our tests on 28 metals, its plasma frequencies missed the measured ones by 13% in the median and were mostly too high, most of all in the magnets Fe and FeSn, at 1.7 and 2.6 times the measured."}, "notes": ["BoltzTraP2 interpolated the bands from 105 irreducible k-points. The sums over the Fermi surface are at 300 K, without spin–orbit coupling. The plasma frequency is Drude's, unscreened. All electrons are taken to have one mean free path λ, which isn't calculated. Correlations that make electrons heavier are left out."], "structure": {"origin_choice": 2, "cell": {"a": 4.456, "c": 11.173}, "sites": [["Sr", "2c", 0.25, 0.25, 0.2453], ["Ir", "2a", 0.75, 0.25, 0], ["Ir", "2c", 0.25, 0.25, 0.6392], ["In", "2b", 0.75, 0.25, 0.5], ["Sn", "2c", 0.25, 0.25, 0.8741]], "relaxed_in": "r²SCAN", "starting_structure": "a calculated one from the Open Quantum Materials Database"}, "values": {"plasma_frequency_eV": 3.75, "rms_fermi_velocity_1e5_m_per_s": 5.57, "resistivity_times_mean_free_path_1e-16_ohm_m2": 20.1, "lowest_plasma_frequency_eV": 3.57, "highest_plasma_frequency_eV": 3.83, "resistivity_times_mean_free_path_along_best_axis_1e-16_ohm_m2": 18.2, "resistivity_times_mean_free_path_along_worst_axis_1e-16_ohm_m2": 25.4}, "ground_state": {"method": "r²SCAN", "program": "dft", "energy_above_hull_meV_per_atom": 0, "magnetic_order": "none"}, "notes_on_the_results": {"notes": ["The plasma frequency is 3.83 eV in the ab plane and 3.57 along c, with a root mean square of 3.75. On their own k-mesh, these sums have 0.38 states per eV and atom at the Fermi level.", "The resistivity times λ is 18.2 × 10⁻¹⁶ Ω m² in the ab plane and 25.4 along c, with a harmonic mean of 20.1."]}, "run_times": {"this_property": ["r²SCAN single point with band energies (10 atoms, 196 k-points, bands at 50 k-points): 15 s on 4 vCPUs (AMD EPYC).", "r²SCAN single point with band energies, 2 runs (10 atoms, 196 k-points): 12 s (bands at 105 k-points) and 18 s (bands at 320 k-points) on 16 vCPUs (AMD EPYC).", "BoltzTraP2, band interpolation and Boltzmann transport, 2 runs (10 atoms, 9 bands): 3 s (50 irreducible k-points) and 3 s (105 irreducible k-points) on 4 vCPUs (AMD EPYC).", "Together these used 9.4 vCPU-minutes."]}}